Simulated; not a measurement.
{"formula": "La3Ga4Al2", "space_group": "C2/m", "property": "orbital make-up of the electronic states", "method": {"name": "r²SCAN, with Löwdin's projections of the states", "program": "our DFT code", "known_error": "In our tests on 61 crystals, our DFT code and VASP agreed within 0.05 eV on a centre and 1 point on a share nine times in ten, but another choice of orbitals often changes a share by 10 to 60% of itself, and typically moves a centre by 0.1 eV, or by 0.3 for an early metal's d and 0.7 for a metal's p."}, "notes": ["Our DFT code projects the states on free atoms' orbitals, made orthogonal by Löwdin's method, and our own script averages over energy, so counts and shares are approximate.", "A shell's centre is the mean energy of the middle 80% of its filled states, over all its element's atoms, and its marks are the means around their 10% and 90% points. Its count includes its share of the bonds, so a formally empty shell has one too.", "Energies are from the Fermi level, and states are counted down to −12 eV, or −17 for La 5d, Ga 4s, Ga 4p and Al 3p. A shell may have gaps between its marks, so its centre is a mean and needn't be a level. Weight in a distant band can pull a mark far out, and the centre too.", "Densities of states are of both spins, and are converged to about 5%, except beside narrow peaks and in dips. Those at the Fermi level are averaged over about 0.1 eV, so beside a steep edge they take in its tail.", "The rest of the states lies in shells that aren't named, such as most elements' outer s, or in no orbital, as between the atoms. Most metals' empty p shells aren't projected on, so their neighbours' counts and shares take in part of that weight.", "The d shell of La is wide enough to take in part of the neighbours' states, so its weight in the filled states and at the Fermi level can be too high.", "The f shell of La is empty in the free atom, so its count is mixed in from other states, and its weight in the filled states and at the Fermi level depends much on the projection."], "structure": {"cell": {"a": 11.728, "b": 4.335, "c": 8.761, "beta": 98.96}, "sites": [["La", "2a", 0, 0, 0], ["La", "4i", 0.3347, 0, 0.332], ["Ga", "4i", 0.0581, 0, 0.3922], ["Ga", "4i", 0.2809, 0, 0.9481], ["Al", "4i", 0.389, 0, 0.7222]], "relaxed_in": "r²SCAN", "starting_structure": "a calculated one from the Alexandria database"}, "values": {"filled_shells": {"La 5d": {"electrons_per_atom": 2.0, "centre_eV": -1.63, "lower_mark_eV": -6.2, "upper_mark_eV": -0.2}, "La 4f": {"electrons_per_atom": 0.1, "centre_eV": -1.4, "lower_mark_eV": -4.5, "upper_mark_eV": -0.2}, "Ga 4s": {"electrons_per_atom": 1.0, "centre_eV": -6.62, "lower_mark_eV": -8.2, "upper_mark_eV": -3.4}, "Ga 4p": {"electrons_per_atom": 2.3, "centre_eV": -2.11, "lower_mark_eV": -6.0, "upper_mark_eV": -0.5}, "Al 3p": {"electrons_per_atom": 2.1, "centre_eV": -2.24, "lower_mark_eV": -6.7, "upper_mark_eV": -0.5}}, "states_at_the_fermi_level_per_eV_per_atom": 0.47, "mean_states_per_eV_per_atom_in_ranges_from_the_fermi_level": {"−1.5 to 0 eV": 0.77, "−0.3 to 0 eV": 0.48, "0 to 0.3 eV": 0.47, "0 to 1.5 eV": 0.4}, "shares_at_the_fermi_level_percent": {"La 5d": 63, "Ga 4p": 18, "Al 3p": 11, "La 4f": 4, "Ga 4s": 1, "the rest": 3}, "states_at_the_fermi_level_per_eV_per_atom_of_its_element": {"La 5d": 0.89, "La 4f": 0.058, "Ga 4s": 0.009, "Ga 4p": 0.19, "Al 3p": 0.24}}, "ground_state": {"method": "r²SCAN", "program": "our DFT code", "energy_above_hull_meV_per_atom": 2, "magnetic_order": "none"}, "notes_on_the_results": {"notes": ["Within 1.5 eV of the Fermi level the density of states, per eV and atom and averaged over about 0.1 eV, is highest (1.21) at −0.80 eV. It stays above half of that from −1.23 to −0.28 eV. Within 1.5 eV of the Fermi level it is lowest (0.12) at +0.95 eV."]}, "run_times": {"this_property": ["Our DFT code, r²SCAN single point with density of states (9 atoms, 324 k-points, 2,048-point k-mesh for the density of states): 51 s on 16 vCPUs (AMD EPYC)."]}}